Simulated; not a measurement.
{"title": "Dissociative adsorption, on bare Pt(111): Cu(acac)₂ dissociates at its bond to acac", "sort": "dissociative adsorption", "process": "Steps of this sort occur in chemical vapour and atomic layer deposition. These molecules and this surface are one of many combinations that were calculated for comparison, and need not be a working process.", "equation": "Cu(acac)₂ → Cu(acac)* + acac*", "notation": "A star marks what is bound to the surface. acac is acetylacetonato.", "surface": "bare Pt(111)", "molecules": ["Cu(acac)₂, bis(acetylacetonato)copper"], "series": [{"series": "on several surfaces: Cu(acac)₂ dissociates at its bond to acac", "what_changes": "the surface", "here": "bare Pt(111)"}], "method": {"slab": "The slab was cut from the bulk crystal, with 4 atomic layers. The lowest 2 are held at the bulk's places. The cell has r²SCAN+rVV10's own lattice constants. For this record DFT relaxed all but the 32 held atoms of the slab's 64 (Pt₆₄), in a periodic cell of 11.10 by 11.10 Å at 120° (1.07 nm²) that is 25 Å high.", "dft": "Plane-wave PAW DFT in our DFT code, with a cutoff of 570 eV (around which the plane waves fade out), a 3×3 mesh of k-points centred on Γ, Gaussian smearing of 0.2 eV and a dipole correction. Each gas is one molecule in a box, at the same cutoff. Structures were converged on r²SCAN+rVV10's own forces, to 0.03 eV/Å unless a doubt says otherwise, by our optimiser, in which a learned potential only chooses the next point. Each energy is then a single point with a search for lower electronic states, magnetic ones included. The values in rev-vdW-DF2 and RPBE are such single points on r²SCAN+rVV10's structures, and not those methods' own minima or saddles. RPBE has no dispersion term, so can put a state that dispersion binds, as it does a large adsorbed molecule, far too high.", "search": "Paths were searched with the potential PET-MAD (PET-MAD-S 1.6, learned from r²SCAN without spin), with D3(BJ) added. From 4 choices of reacting atoms it relaxed 224 poses with the bonds half made, tried to climb from 40 of them to saddles, and drove the bonds from 52 other starts, and found 38 paths, repeats included. The choices were of these sorts: over one Pt atom; with the molecule's Cu brought to a Pt atom bonded to nine Pt, and its O to a Pt atom bonded to nine Pt. A second learned potential made 157 further searches for saddles and relaxed 200 poses of the adsorbed gas. 5 of the lowest paths were then tried in DFT. The record gives one that runs downhill from the gas if there is one, and otherwise the lowest, preferring those without side reactions. Each saddle has a negative curvature in DFT, and was followed down on both sides. A lower path, or another reaction altogether, may exist. Any barrier between the gas and the path's start wasn't searched for in DFT.", "zero_point_terms": "They are harmonic, from the vibrations of 9 atoms at and around the reacting bonds, with all the others held. Each is for r²SCAN+rVV10's own states, and needn't suit a method whose value is between others. None is given for a value whose free molecule isn't wholly among those atoms.", "warnings": "The optimiser's points go through the program's interface for dynamics, which can warn of a trajectory's energy whenever the search jumps to an unrelated structure. A real change of electronic state at a given structure shows against its single point, and is then listed as a doubt."}, "known_errors": ["This sort of step missed our check against measurements. Against 10 barriers from the gas to the dissociation of H₂, CH₄ and NH₃ on elemental metals, derived from experiments, r²SCAN+rVV10 was off by 0.34 eV on average (55% of their mean size), and too low in 9. Of 24 differences over 0.3 eV between those cases, r²SCAN+rVV10 had the right sign in 24, and was off by 0.26 eV (35%) on average. Most of the references are for a rigid face, where ours relaxes. That of H₂ on Ru is on the way in from the gas, where ours is a later saddle. No precursor was checked.", "In 97 random steps of this kind, searched with one potential, a second search with twice the tries found a path more than 0.1 eV lower, or one with no barrier, in 16, where barriers averaged 0.9 eV. Three slower ones hadn't ended, and neither search can find a mechanism that wasn't among its routes.", "On our structures, mostly of non-metals, VASP's single points repeated 133 of r²SCAN+rVV10's barriers to 0.008 eV on average (1% of their mean size), and 159 reaction energies to 0.012 eV (1%). A finer k-mesh moved such values by under 0.01 eV on average (under 1%), and by 0.17 eV at most.", "Energies are electronic ones, extrapolated to no smearing, with no zero-point, thermal or entropy terms and no spin–orbit coupling. They hold for this slab and coverage, and the slab's size wasn't varied for this case."], "doubts": ["Some of these results are doubtful; see the notes after them."], "reacting_bonds": {"site_and_mechanism": "with the molecule's Cu brought to a Pt atom bonded to nine Pt, and its O to a Pt atom bonded to nine Pt (as the search began, since a pair that it drew together doesn't meet on the path)", "bonds_to_break": ["Cu65–O68", "Cu65–O72"], "pairs_that_the_search_drew_together": ["Cu65–Pt60", "O68–Pt57"]}, "outcome": "One saddle was found on the path. After that the atoms had to be dragged into the product's bonding, and fell out of it when they were let go, so the path's end is no minimum.", "values": [{"quantity": "barrier, for a part of the step", "definition": "The energy of the saddle less that of the path's start.", "eV": {"r²SCAN+rVV10": 0.55, "rev-vdW-DF2": 0.32, "RPBE": 0.17}, "agreement": "The slab's 2 methods with dispersion span 0.23 eV, or 42% of r²SCAN+rVV10's value.", "zero_point_term_to_add_eV": {"r²SCAN+rVV10": -0.03}}, {"quantity": "saddle's energy from the gas, for a part of the step", "definition": "The energy of the saddle less that of the reactants apart. It's negative where the saddle lies below the gas's level.", "eV": {"r²SCAN+rVV10": -2.43, "rev-vdW-DF2": -1.93, "RPBE": 1.04}, "agreement": "The slab's 2 methods with dispersion agree on the sign, and span 0.50 eV, or 21% of r²SCAN+rVV10's value. RPBE, without dispersion, has the opposite sign to r²SCAN+rVV10."}, {"quantity": "adsorption energy", "definition": "The energy of the path's start less that of the reactants apart. It's negative where the gas binds, before it reacts. Only places near the reacting sites were searched.", "eV": {"r²SCAN+rVV10": -2.98, "rev-vdW-DF2": -2.25, "RPBE": 0.88}, "agreement": "The slab's 2 methods with dispersion agree on the sign, and span 0.73 eV, or 24% of r²SCAN+rVV10's value. RPBE, without dispersion, has the opposite sign to r²SCAN+rVV10."}], "notes": ["Where two minima follow each other on the path, the saddle between them wasn't located. They can differ in conformation or in bonding.", "The first path began above the adsorbed complex, and had its top at -2.24 eV from the reactants apart in r²SCAN+rVV10. So the potential also drove the step's bonds from that complex, and DFT tried the lowest of those paths. This record gives the second path. The first's last energy is -2.28 eV.", "No rate is given, since the barrier or the vibrations that were calculated don't support one.", "In rev-vdW-DF2 the atoms' moments differ much from r²SCAN+rVV10's in the saddle.", "In RPBE the atoms' moments differ much from r²SCAN+rVV10's in the saddle."], "states": {"about": "All of these are r²SCAN+rVV10's, unless a key names another method. An atom's number is its place in the cell, and a bonded neighbour is any atom within about 1.3 times the sum of the covalent radii, which at a saddle can be a mere contact. Energies count from the surface before the step, with any arriving gas far away. An imaginary wavenumber is from DFT's curvature along a direction that the optimiser's model gave, so its size is a lower limit. Stiff vibrations are the harmonic ones above 1300 cm⁻¹, of the atoms around the reacting bonds alone. Atoms' moments are Hirshfeld's. Where a molecule has no bound empty level, its LUMO is a state of its box. A d band's centre is taken from 10 eV below the Fermi level to 5 eV above. The dipole is the whole cell's, and is positive where its positive end is on top.", "in_order": [{"state": "the surface before the step", "is": "a minimum", "bonded_neighbours_Å": {"Pt57": "9 Pt at 2.78 to 2.79", "Pt60": "9 Pt at 2.77 to 2.79"}, "bader_charges_e": {"Pt57": -0.05, "Pt60": -0.05}, "work_function_eV": 5.82, "d_band_centres_from_the_fermi_level_eV": {"Pt57": -2.42, "Pt60": -2.43}, "dipole_e_Å": 0.0}, {"state": "the arriving gas", "is": "a molecule of CuC₁₀H₁₄O₄", "lengths_Å": {"Cu65–O68": 1.91, "Cu65–O72": 1.91}, "stiff_vibrations_per_cm": [1430, 1560], "bonded_neighbours_Å": {"Cu65": "O82 1.91, O72 1.91, O68 1.91, O86 1.91", "O68": "C67 1.27, Cu65 1.91", "O72": "C70 1.27, Cu65 1.91"}, "bader_charges_e": {"Cu65": 1.21, "O68": -1.18, "O72": -1.18}, "moments_muB": {"molecule": 1.0, "Cu65": 0.62}, "homo_lumo_gap_eV": {"r²SCAN+rVV10": 1.88}}, {"state": "the path's start", "is": "a minimum", "energy_eV": -2.98, "lengths_Å": {"Cu65–O68": 1.94, "Cu65–O72": 1.93, "Cu65–Pt60": 3.96, "O68–Pt57": 3.62}, "stiff_vibrations_per_cm": [1517, 1566], "bonded_neighbours_Å": {"Pt57": "Cu65 2.73, 9 Pt at 2.79 to 2.83", "Pt60": "9 Pt at 2.74 to 2.81", "Cu65": "O72 1.93, O86 1.93, O68 1.94, O82 1.94, Pt57 2.73", "O68": "C67 1.25, Cu65 1.94", "O72": "C70 1.25, Cu65 1.93"}, "bader_charges_e": {"Pt57": -0.17, "Pt60": -0.06, "Cu65": 1.18, "O68": -1.18, "O72": -1.18, "sum over the atoms from the gas": 0.48}, "moments_muB": {"cell": 1.23, "Pt57": 0.01, "Pt60": 0.0, "Cu65": 0.63, "O68": 0.08, "O72": 0.08}, "work_function_eV": 3.92, "dipole_e_Å": 1.11, "other_bonds_since_the_reactants": "Pt53–C69, Pt57–Cu65 and Pt61–C83 formed"}, {"state": "the saddle", "is": "a saddle", "energy_eV": -2.43, "lengths_Å": {"Cu65–O68": 2.94, "Cu65–O72": 1.97, "Cu65–Pt60": 2.81, "O68–Pt57": 3.82}, "imaginary_wavenumber_per_cm": 57, "stiff_vibrations_per_cm": [1587, 1716], "bonded_neighbours_Å": {"Pt57": "Cu65 2.44, 9 Pt at 2.72 to 2.88", "Pt60": "9 Pt at 2.74 to 2.82, Cu65 2.81", "Cu65": "O72 1.97, O82 2.01, O86 2.01, Pt57 2.44, Pt60 2.81", "O68": "C67 1.21", "O72": "C70 1.24, Cu65 1.97"}, "bader_charges_e": {"Pt57": -0.13, "Pt60": -0.09, "Cu65": 0.9, "O68": -1.18, "O72": -1.19, "sum over the atoms from the gas": 0.33}, "moments_muB": {"cell": 1.68, "Pt57": 0.1, "Pt60": 0.03, "Cu65": 0.27, "O68": 0.0, "O72": 0.01}, "work_function_eV": 4.49, "dipole_e_Å": 0.78, "other_bonds_since_the_reactants": "Pt53–C69, Pt57–Cu65 and Pt61–C83 formed"}, {"state": "intermediate 1", "is": "a minimum", "energy_eV": -2.81, "lengths_Å": {"Cu65–O68": 4.2, "Cu65–O72": 1.98, "Cu65–Pt60": 2.53, "O68–Pt57": 3.54}, "other_bonds_since_the_reactants": "Pt53–C69, Pt56–Cu65, Pt57–Cu65, Pt58–O68 and Pt61–C83 formed, and Cu65–O86 parted"}, {"state": "the path's end", "is": "no minimum, but the point to which the atoms were dragged", "energy_eV": -2.6, "lengths_Å": {"Cu65–O68": 3.96, "Cu65–O72": 2.26, "Cu65–Pt60": 2.5, "O68–Pt57": 3.21}, "other_bonds_since_the_reactants": "Pt53–C69, Pt56–Cu65, Pt57–Cu65, Pt58–O68 and Pt61–C83 formed, and Cu65–O86 parted"}]}, "structures": {"about": "Positions in Å of the reacting groups and the atoms that hold them, with the vacuum along +z. The slab is periodic in its plane, so two bonded atoms may be printed a cell apart. The minima and saddles are r²SCAN+rVV10's.", "the path's start": "Pt53 2.76 6.40 12.98; Pt57 5.55 6.40 12.86; Pt60 6.93 3.98 12.79; Pt61 8.34 6.40 12.98; Cu65 5.55 6.40 15.60; C66 2.07 8.75 15.96; C67 3.00 7.62 15.64; O68 4.21 7.76 15.93; C69 2.44 6.37 15.13; C70 3.03 5.13 15.63; C71 2.13 3.98 15.95; O72 4.24 5.01 15.91; H73 2.59 9.70 15.84; H74 1.18 8.73 15.33; H75 1.77 8.64 17.01; H76 1.35 6.35 15.19; H77 1.83 4.08 17.00; H78 2.67 3.04 15.83; H79 1.24 3.97 15.32; C80 9.02 4.06 15.97; C81 8.09 5.19 15.65; O82 6.89 5.04 15.94; C83 8.66 6.44 15.13; C84 8.06 7.67 15.62; C85 8.96 8.83 15.95; O86 6.85 7.80 15.91; H87 8.51 3.11 15.86; H88 9.33 4.18 17.02; H89 9.91 4.08 15.34; H90 9.75 6.45 15.19; H91 8.42 9.77 15.83; H92 9.27 8.73 16.99; H93 9.85 8.84 15.31", "the saddle": "Pt53 2.76 6.37 13.00; Pt57 5.51 6.45 12.77; Pt60 6.90 4.00 12.84; Pt61 8.38 6.39 13.00; Cu65 6.04 5.59 15.00; C66 1.96 8.41 16.00; C67 3.02 7.35 15.77; O68 4.15 7.50 16.19; C69 2.55 6.09 15.09; C70 3.21 4.85 15.60; C71 2.32 3.78 16.15; O72 4.44 4.69 15.70; H73 2.41 9.40 15.93; H74 1.12 8.33 15.31; H75 1.59 8.28 17.02; H76 1.47 5.99 15.21; H77 1.75 4.17 17.00; H78 2.92 2.93 16.46; H79 1.61 3.46 15.38; C80 9.84 4.27 16.14; C81 8.64 5.04 15.70; O82 7.51 4.59 15.95; C83 8.88 6.37 15.08; C84 8.02 7.44 15.63; C85 8.66 8.71 16.10; O86 6.80 7.29 15.78; H87 9.59 3.22 16.28; H88 10.19 4.69 17.08; H89 10.64 4.36 15.40; H90 9.93 6.64 15.14; H91 7.92 9.50 16.18; H92 9.11 8.53 17.08; H93 9.46 9.02 15.41"}, "notes_on_the_results": {"doubts": ["In the saddle the molecule comes within 2.3 Å of its periodic image, so the values are those of a crowded layer.", "The program warned of the electronic state or energy of the surface before the step (unconfirmed nonmagnetic state).", "The program warned of the electronic state or energy of the path's start (unconfirmed state).", "The program warned of the electronic state or energy of the saddle (unconfirmed state).", "The program warned of the electronic state or energy of intermediate 1 (unconfirmed state).", "The program warned of the electronic state or energy of the path's end (unconfirmed state)."]}, "run_times": ["search for the step's paths with the learned potential PET-MAD and D3(BJ) (93 atoms): 8,344 s on 16 vCPUs (AMD EPYC).", "first guesses at the step's saddles with the learned potential PET-MAD and D3(BJ) (93 atoms): 432 s on 16 vCPUs (Intel Xeon).", "searches for saddles and their ends with a learned potential, and not DFT, 3 runs (93 atoms): 16 to 132 s each on one shared H100.", "turning groups about their bonds, with no energies: 2 s on 4 vCPUs (AMD EPYC).", "relaxations with a learned potential, and not DFT, 2 runs (93 atoms): 47 to 59 s each on one shared H100.", "checks of the proposed structures with the learned potential PET-MAD and D3(BJ), 2 runs (93 atoms): 15 to 146 s each on 8 vCPUs (Intel Xeon).", "r²SCAN+rVV10 relaxation in our DFT code, with the learned potential PET-MAD choosing the steps (64 atoms): 84 s on 16 vCPUs (AMD EPYC).", "r²SCAN+rVV10 single point in our DFT code, with a search for lower electronic states (64 atoms): 1,506 s on 16 vCPUs (AMD EPYC).", "r²SCAN+rVV10 relaxation of a molecule in our DFT code, with the learned potential PET-MAD choosing the steps (29 atoms): 91 s on 16 vCPUs (AMD EPYC).", "r²SCAN+rVV10 single point of a molecule in our DFT code, with a search for lower electronic states (29 atoms): 164 s on 16 vCPUs (Intel Xeon).", "r²SCAN+rVV10 search for saddles and their ends in our DFT code, with the learned potential PET-MAD choosing the steps, 2 runs (93 atoms): 21,502 to 55,834 s each on 32 vCPUs (AMD EPYC, AMD EPYC 9755).", "r²SCAN+rVV10 single point in our DFT code, with a search for lower electronic states, 13 runs (93 atoms): 964 to 4,444 s each on 32 vCPUs (AMD EPYC, AMD EPYC 9755, Intel Xeon, Intel Xeon 6975P-C).", "r²SCAN+rVV10 relaxation in our DFT code, with the learned potential PET-MAD choosing the steps, 5 runs (93 atoms): 858 to 2,366 s each on 32 vCPUs (AMD EPYC, Intel Xeon).", "search for the lowest product with the learned potential PET-MAD and D3(BJ) (93 atoms): 278 s on 16 vCPUs (AMD EPYC).", "rev-vdW-DF2 single point of a molecule in our DFT code, with a search for lower electronic states (29 atoms): 137 s on 16 vCPUs (Intel Xeon).", "RPBE single point of a molecule in our DFT code, with a search for lower electronic states (29 atoms): 47 s on 16 vCPUs (AMD EPYC).", "rev-vdW-DF2 single point in our DFT code, with a search for lower electronic states (64 atoms): 333 s on 16 vCPUs (AMD EPYC).", "RPBE single point in our DFT code, with a search for lower electronic states (64 atoms): 292 s on 16 vCPUs (AMD EPYC).", "rev-vdW-DF2 single points on 2 structures in our DFT code, with a search for lower electronic states, 2 runs (93 atoms): 714 to 1,064 s each on 32 vCPUs (AMD EPYC 9755, Intel Xeon 6975P-C).", "RPBE single points on 2 structures in our DFT code, with a search for lower electronic states, 2 runs (93 atoms): 752 to 937 s each on 32 vCPUs (AMD EPYC 9755, Intel Xeon).", "r²SCAN+rVV10 force constants by finite differences in our DFT code, 3 runs (93 atoms): 2,600 to 7,539 s each on 32 vCPUs (AMD EPYC, AMD EPYC 9755).", "r²SCAN+rVV10 force constants by finite differences in our DFT code, 4 runs (29 to 93 atoms): 392 to 3,101 s each on 16 vCPUs (AMD EPYC, Intel Xeon).", "search for paths from the adsorbed complex with the learned potential PET-MAD and D3(BJ) (93 atoms): 1,950 s on 8 vCPUs (AMD EPYC).", "r²SCAN+rVV10 search for a saddle in our DFT code, with the learned potential PET-MAD choosing the steps (93 atoms): 3,204 s on 32 vCPUs (AMD EPYC 9755)."]}